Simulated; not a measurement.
{"formula": "Ba2GeTe2S2", "space_group": "P2_1/m", "property": "large polarons", "method": {"name": "r²SCAN+rVV10, by Fröhlich's model and Feynman's solution of it, from the band masses, the Born charges and the vibrations at Γ, with the response to a field in r²SCAN", "program": "dft", "known_error": "In our tests on six simple semiconductors and halides, the electrons' coupling lay within 20% of the value that follows from measurements in five (listed by Devreese, arXiv:cond-mat/0004497) and was half of it in CuCl (whose measured phonon we took from memory), and holes, edges of d or f bands and compounds of Pb, Bi or Po weren't tested."}, "notes": ["Spin–orbit coupling is left out. Where an edge is made of the levels of Te, other than s levels, it can change that carrier's mass severalfold, and the other values change with the mass.", "Masses are in electron masses, at the polar phonons' energy from each band edge, and α is the Fröhlich coupling. The model leaves out short-range forces, which can trap a carrier whatever its α.", "Here k is in the reciprocal vectors of the cell that is given.", "The remaining notes are on the crystal's structure and ground state.", "Without spin–orbit coupling, a narrow gap in r²SCAN+rVV10 of a compound of Sb, Te, Hg or Tl can be too wide as well as too narrow.", "With spin–orbit coupling a gap in r²SCAN+rVV10 is usually too narrow, so it needn't be nearer the real one than the gap without."], "caution": "Some of these results are doubtful; see the notes after them.", "values": {"electron_frohlich_coupling": 1.77, "electron_polaron_binding_meV": 34, "electron_polaron_mass_m_e": 0.73, "hole_frohlich_coupling": 1.72, "hole_polaron_binding_meV": 34, "hole_polaron_mass_m_e": 0.81, "mean_longitudinal_polar_phonon_meV": 19}, "structure": {"cell": {"a": 7.319, "b": 7.034, "c": 9.111, "beta": 108.2}, "sites": [["Ba", "2e", 0.2117, 0.25, 0.0529], ["Ba", "2e", 0.2097, 0.25, 0.5521], ["Ge", "2e", 0.7841, 0.25, 0.1963], ["Te", "2e", 0.6121, 0.25, 0.4032], ["Te", "2e", 0.6139, 0.25, 0.9036], ["S", "4f", 0.0144, 0.504, 0.7519]], "relaxed_in": "r²SCAN+rVV10", "starting_structure": "a calculated one from the Open Quantum Materials Database"}, "ground_state": {"method": "r²SCAN+rVV10", "program": "dft", "energy_above_hull_meV_per_atom": 0, "magnetic_order": "none"}, "notes_on_the_results": {"notes": ["ε∞ is 5.97 and ε₀ is 11.3, and 1/ε∞ − 1/ε₀, as a mean over directions, is 0.0796. The longitudinal polar modes that screen most lie between 9 and 34 meV. One mean stands for them only roughly.", "Electrons, at the zone-boundary point k = (0.5, 0, 0): the conductivity mass is 0.48, and α uses ⟨√m⟩² = 0.60. Summed over the polar modes, α is 1.77, and with a mean phonon of 19 meV the length √(ħ/2mω) is 18.4 Å. The polaron is bound by 33.9 meV, and its mass is 0.73. With the band's anisotropy, the coupling is taken to add to the polaron's mass as α = 2.15 would in a round band. By direction and band, the masses run from about 0.22 to 1.3 or more, so one mass stands for them only roughly.", "Holes, at Γ: the conductivity mass is 0.53, and α uses ⟨√m⟩² = 0.63. Summed over the polar modes, α is 1.72, and with a mean phonon of 19 meV the length √(ħ/2mω) is 17.8 Å. The polaron is bound by 33.7 meV, and its mass is 0.81. With the band's anisotropy, the coupling is taken to add to the polaron's mass as α = 2.14 would in a round band. By direction and band, the masses run from about 0.26 to 1.3 or more, so one mass stands for them only roughly.", "With so narrow a calculated gap, ε∞ and a light band's mass can be far off, and the polarons' values with them."]}, "run_times": {"this_property": ["r²SCAN+rVV10 finite-difference Γ-point phonons with their ground state (14 atoms, 60 k-points): 2.9 min on 16 vCPUs (Intel Xeon).", "r²SCAN DFPT permittivity and Born charges with their ground state (14 atoms, 60 k-points, further k-points of its own for the field's response): 81 s on 16 vCPUs (AMD EPYC).", "r²SCAN+rVV10 single point with band energies, 2 runs (14 atoms, 24 k-points, bands at 105 k-points): 26 to 28 s each on 16 vCPUs (Intel Xeon).", "Together these used 82 vCPU-minutes."]}}